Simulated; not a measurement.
{"formula": "Sr2MoO4", "space_group": "Immm", "property": "a calculation that gave no result", "of": {"calculation": "a random alloy's supercell", "settings": {"element": "Mo", "by": "Co", "share": 0.5}}, "method": {"name": "a random alloy's supercell, for the crystal as relaxed in r²SCAN+U (U = 2.7 eV on Mo)", "program": "dft"}, "notes": ["The remaining notes are on the crystal's structure and ground state.", "r²SCAN+U can choose the wrong magnetic order, or give one to a crystal that really has none.", "With a U, an order of the d orbitals can distort a crystal far more than it really does."], "caution": "The crystal's structure or ground state is in some doubt; see the notes after the results.", "structure": {"cell": {"a": 3.889, "b": 4.014, "c": 12.822}, "sites": [["Sr", "4i", 0, 0, 0.3517], ["Mo", "2a", 0, 0, 0], ["O", "2b", 0, 0.5, 0.5], ["O", "2d", 0.5, 0, 0.5], ["O", "4i", 0, 0, 0.1632]], "relaxed_in": "r²SCAN+U (U = 2.7 eV on Mo)", "starting_structure": "a calculated one from the Materials Project"}, "ground_state": {"method": "r²SCAN+U", "program": "dft", "energy_above_hull_meV_per_atom": 6, "magnetic_order": "antiferromagnetic", "kind_of_order_is_decided_in_this_method": false}, "notes_on_the_results": {"notes": ["It was stopped before it finished.", "The remaining notes are on the crystal's structure and ground state.", "The crystal's relaxation began in space group I4/mmm with 7 atoms in the primitive cell, and didn't keep that symmetry.", "The magnetic order is undecided, since the states that were compared may fill their orbitals differently.", "Against the structure on which the magnetic orders were first compared, the lowest one's relaxation strains the crystal by up to 1.7%.", "The crystal comes out as a metal with its U, which suits insulators: a U favours moments, and an order of charges or orbitals that would open a gap can be missed."]}, "run_times": {"this_calculation": ["The learned potential PET-OMat, first guess at the structure, which DFT may not use (14 atoms): 8 s on 4 vCPUs (Intel Xeon).", "r²SCAN+U single point, 14 runs (14 atoms): from 11 s (36 k-points, spin-polarised, light settings) to 2.0 min (60 k-points, spin-polarised) on 4 vCPUs (AMD EPYC), summing to 7.7 min.", "r²SCAN+U single point, 16 runs (spin-polarised): from 10 s (14 atoms, 144 k-points, light settings) to 74 s (28 atoms, 320 k-points) on 16 vCPUs (AMD EPYC), summing to 7.4 min.", "r²SCAN+U search for the lowest filling of the orbitals, 2 runs (14 atoms, 16 k-points, spin-polarised, light settings): 9 s to 6.1 min each on 4 vCPUs (AMD EPYC).", "r²SCAN+U relaxation, 4 runs (spin-polarised): from 1.7 min (14 atoms, 225 k-points, 7 steps) to 4.9 min (28 atoms, 320 k-points, 5 steps) on 16 vCPUs (AMD EPYC), summing to 13 min.", "r²SCAN+U single point with band energies, 2 runs (7 atoms, 972 k-points, spin-polarised): 15 s (bands at 56 k-points) and 32 s (bands at 614 k-points) on 16 vCPUs (AMD EPYC).", "The learned potential PET-OMat, relaxations of the shaken end members, with the choice of their supercell (112 atoms): 2.0 min on 4 vCPUs (Intel Xeon).", "icet and the learned potential PET-OMat, search for a special quasirandom structure, and its relaxation to start DFT from (112 atoms): 55 s on 4 vCPUs (Intel Xeon).", "r²SCAN+U relaxation, with its SCF unconverged, 4 runs (112 atoms, 48 k-points, spin-polarised): 84 min to 4.0 h each on 32 vCPUs (Intel Xeon), summing to 9.8 h.", "r²SCAN+U relaxation, out of memory, 2 runs (112 atoms, 48 k-points, spin-polarised): 18 to 25 s each on 32 vCPUs (AMD EPYC).", "Together these used 320 vCPU-hours."]}}